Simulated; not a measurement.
{"formula": "Rh6In5Ga", "space_group": "Cmmm", "property": "optical response and colour of a metal", "method": {"name": "r²SCAN", "program": "dft", "known_error": "In our tests on 21 metals, its reflectance near 633 nm missed the measured one by 4 percentage points in the median, but by 19 to 28 in copper, TiN and AuAl₂, and in an earlier test by 38 in VN."}, "notes": ["The spectrum is that of independent particles, without local fields or spin–orbit coupling. The free electrons' damping isn't calculated, but taken as 0.1 eV. The transitions between bands are smeared by 0.1 eV, and their lifetimes, which would smooth peaks and dips, are left out.", "A reflectance is a flat surface's at normal incidence, and the colour is that of its mirror reflection in daylight. They and ε are means over polarisations. The film is free-standing and has that mean ε, and the sunlight is AM1.5G. The sphere is far smaller than the wavelength, and a value for a range is a mean over photon energy.", "The lowest plasmon is taken as the first energy at which ε₁ rises through zero with an ε₂ under 2, or under 5 if that zero is sharp. The strongest peak of energy loss can lie far higher. Over 8 eV ε₁ often grazes zero, so the plasmon can be many eV wide, and another zero could have counted. Its energy hasn't been tested against measurement."], "structure": {"cell": {"a": 4.503, "b": 13.512, "c": 6.307}, "sites": [["Rh", "4k", 0, 0, 0.2607], ["Rh", "8n", 0, 0.3391, 0.2555], ["In", "2b", 0.5, 0, 0], ["In", "4i", 0, 0.1676, 0], ["In", "4j", 0, 0.1679, 0.5], ["Ga", "2c", 0.5, 0, 0.5]], "relaxed_in": "r²SCAN", "starting_structure": "a calculated one from the Alexandria database"}, "values": {"unscreened_plasma_energy_of_free_electrons_eV": 4.72, "least_unscreened_plasma_energy_over_polarisations_eV": 4.62, "polarisation_of_plasmon_and_onset": "none, as they are those of the mean ε", "lowest_plasmon_eV": 12.99, "interband_onset_eV": null, "reflectance_percent": {"450 nm": 43, "550 nm": 47, "633 nm": 50, "650 nm": 50}, "permittivity_at_633_nm": {"ε1": 0.63, "ε2": 17}, "interband_ε2": {"0.5 eV": 19, "0.75 eV": 23, "1 eV": 20, "1.25 eV": 18, "1.5 eV": 16, "2 eV": 16, "3 eV": 12, "5 eV": 8.6}, "colour_CIELAB": {"L*": 74, "a*": 2, "b*": 4, "C*": 5}, "sunlight_absorbed_by_an_opaque_piece_percent": 47, "daylight_through_a_10_nm_film_percent": 31, "width_of_hyperbolic_range_eV": 0.0, "absorption_of_a_small_sphere_in_water_um2_per_um3": {"400 to 700 nm": 18, "700 to 1350 nm": 7.6}, "mean_interband_ε2_from_800_to_2500_nm": 20}, "ground_state": {"method": "r²SCAN", "program": "dft", "energy_above_hull_meV_per_atom": 24, "magnetic_order": "none"}, "notes_on_the_results": {"notes": ["The free electrons' plasma energy is 4.72 eV (4.8 along a, 4.7 along b and 4.6 along c). The mean ε₁ first rises through zero at 1.48 eV, but with an ε₂ of 17 that is too damped to count as a plasmon. The lowest zero that is sharp, or has little loss, is the plasmon at 12.99 eV.", "Up to 8 eV, the mean ε₂ of the transitions between bands has local peaks of 11 at 5.2 eV and 12 at 6.8 eV. It is already over 1 at 0.3 eV, the lowest energy that is looked at, so no onset is given. A clear window, in which it stays under 1 just above the plasmon, is looked for only where the plasmon lies under 5 eV.", "Between 0.5 and 5 eV, a small sphere of it in water absorbs with its most prominent peak at 3.76 eV, where its cross-section for each volume is 47 μm² per μm³ and ε is 0.22 + 6.2i. The sphere's plasmon needs ε₁ near −3.5 and a small ε₂.", "From 2.04 eV to 2.34 eV, ε₁ is negative for one polarisation and positive for another, and that is the widest of several such stretches. But to count as hyperbolic it has to be larger in size than ε₂ in both, and no such range is 0.05 eV wide. Within that stretch it comes nearest at 2.24 eV, where ε is −0.21 + 14i along a, 0.17 + 14i along b and 0.20 + 13i along c."]}, "run_times": {"this_property": ["r²SCAN single point with independent-particle optics (12 atoms, 320 k-points, 80-point k-mesh for the optics, 181 bands, k·p interpolation between the k-points): 2.8 min on 4 vCPUs (Intel Xeon)."]}}